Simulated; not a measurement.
{"formula": "Sr2Pt6BSb", "space_group": "R-3m", "property": "relaxed structure and formation energy", "method": {"name": "r²SCAN", "program": "our DFT code", "known_error": "On alloys and other crystals with few anions or none in our tests, it missed measured formation enthalpies by 0.05 eV per atom and volumes by 1.5% on average. Its competing phases and elements may have used any of our builds. Put on one zero, their energies agreed within 0.13 meV per atom in nine of ten, but about one magnetic run in fifty ended in another state."}, "notes": ["A learned potential took the relaxation's first steps, and DFT finished it. No distortion of lower symmetry was looked for, except any that an order of spins or orbitals brings, so the crystal may be unstable against one.", "The values with spin–orbit coupling rest on a further run, with no atom moved. All the others leave it out. In our tests on six compounds, our DFT code and VASP differed by 0.01 eV per atom on average in the coupling's effect on the formation energy.", "The hull is built from a list of measured and predicted phases of these elements, in the same method. Most of those were relaxed by a learned potential and then loosely by DFT, which in a few left the potential's cell as it was.", "In our tests the cohesive energies of 22 transition metals missed by 0.4 eV per atom on average, and a compound carries its elements' errors in proportion.", "The states at the Fermi level are averaged over about 0.1 eV.", "Our list of phases has no other structure of this formula, so none was compared."], "values": {"formation_energy_eV_per_atom": -0.743, "energy_above_hull_meV_per_atom": 34, "cohesive_energy_eV_per_atom": 5.38, "band_gap_eV": 0.0, "states_at_fermi_level_per_eV_per_atom": 0.27, "unenhanced_sommerfeld_coefficient_mJ_per_K2_per_mol_of_atoms": 0.63, "density_g_per_cm3": 12.69, "volume_Å3_per_atom": 19.35, "magnetic_order": "none", "formation_energy_with_spin_orbit_eV_per_atom": -0.698, "band_gap_with_spin_orbit_eV": 0.0, "states_at_fermi_level_with_spin_orbit_per_eV_per_atom": 0.27, "dimensions_of_bonding": 3, "is_polar": false, "nearest_neighbours_Å": {"Pt–B": 2.11, "Pt–Sb": 2.65, "Sr–Pt": 3.14}, "neighbours": {"Sr": "12 Pt (6 at 3.14, 3 at 3.59 and 3 at 3.70 Å), 3 Sb at 3.55 Å and 3 Sr at 3.95 Å", "Pt": "1 B at 2.11 Å, 1 Sb at 2.65 Å, 6 Pt (2 at 2.80, 2 at 2.86 and 2 at 3.09 Å) and 4 Sr (2 at 3.14, 1 at 3.59 and 1 at 3.70 Å)", "B": "6 Pt at 2.11 Å [BPt₆ octahedron, angles 86 to 94°]", "Sb": "6 Pt at 2.65 Å and 6 Sr at 3.55 Å [icosahedron]"}, "lowest_mixture_of_other_formulas": [{"formula": "SrPt4B", "space_group": "Pnma", "share_of_atoms": 0.6, "formation_energy_eV_per_atom": -0.705, "structure_is_by_analogy": true}, {"formula": "SrPt2Sb2", "space_group": "P4/nmm", "share_of_atoms": 0.167, "formation_energy_eV_per_atom": -0.847, "structure_is_by_analogy": true}, {"formula": "SrPt3", "space_group": "R-3m", "share_of_atoms": 0.133, "formation_energy_eV_per_atom": -0.782, "structure_is_from": "OQMD"}, {"formula": "SrPtSb", "space_group": "I4_1md", "share_of_atoms": 0.1, "formation_energy_eV_per_atom": -1.09, "structure_is_from": "Alexandria"}], "energy_above_that_mixture_meV_per_atom": 34}, "structure": {"cell": {"a": 5.891, "c": 19.315}, "sites": [["Sr", "6c", 0, 0, 0.2189], ["Pt", "18h", 0.1583, 0.8417, 0.6088], ["B", "3a", 0, 0, 0], ["Sb", "3b", 0, 0, 0.5]], "relaxed_in": "r²SCAN", "before_relaxation": {"source": "a calculated one from the Alexandria database", "space_group": "R-3m", "cell": {"a": 5.958, "c": 19.39}, "sites": [["Sr", "6c", 0, 0, 0.2196], ["Pt", "18h", 0.158, 0.842, 0.6091], ["B", "3a", 0, 0, 0], ["Sb", "3b", 0, 0, 0.5]]}}, "notes_on_the_results": {"notes": ["The formation energy is relative to fcc Sr (ferromagnetic in r²SCAN, unlike the real metal; the moments lower that metal by about 8 meV per Sr atom), fcc Pt, α-rhombohedral B and rhombohedral Sb.", "No lower state came from starting with parallel spins.", "Its electrons could fill whole bands, but these overlap the next by at least 0.92 eV."]}, "run_times": {"relaxation_and_ground_state": ["The learned potential PET-MAD, first guess at the structure, which DFT may not use (10 atoms): 9 s on 4 vCPUs (Intel Xeon).", "Our DFT code, r²SCAN single point, 5 runs (10 atoms): from 11 s (196 k-points, light settings) to 25 s (675 k-points) on 4 vCPUs (AMD EPYC), summing to 86 s.", "Our DFT code, r²SCAN relaxation (10 atoms, 200 k-points, 6 steps): 11 s on 16 vCPUs (AMD EPYC).", "Our DFT code, r²SCAN single point with band energies (10 atoms, 245 k-points, bands at 162 k-points): 13 s on 16 vCPUs (AMD EPYC).", "Our DFT code, r²SCAN single point with density of states (10 atoms, 108 k-points, 864-point k-mesh for the density of states): 22 s on 4 vCPUs (AMD EPYC).", "Our DFT code, r²SCAN+SOC single point with density of states (10 atoms, 108 k-points, 864-point k-mesh for the density of states): 24 s on 16 vCPUs (AMD EPYC).", "Together these used 21 vCPU-minutes."]}}